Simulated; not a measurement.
{"formula": "MgCdZn2O4", "space_group": "I-42m", "property": "Seebeck coefficient against doping and temperature", "of": {"carriers": "electrons"}, "method": {"name": "Boltzmann equation at a constant relaxation time, on r²SCAN's bands with spin–orbit coupling", "program": "The DFT code and BoltzTraP2 26.3.1", "known_error": "In our only tests with gaps over 1 eV in r²SCAN, on three oxides and TiCoSb, whose gaps reach 2.2 eV, it fell short of all 14 measured coefficients, typically by a third."}, "notes": ["BoltzTraP2 interpolated the bands from 110 k-points that symmetry leaves distinct, and misses further points near the edges by about 1 meV.", "Each mass is that of one parabolic band with as many electrons and the same conductivity or Seebeck coefficient.", "The values without an axis are for grains of all orientations side by side.", "While one sign of carrier conducts, the coefficient depends on how the relaxation time changes with energy, and not on its length. The second set of values has scattering in proportion to the density of states, which in doped crystals missed measurements by more, nearly always falling short, and sometimes had the wrong sign.", "The highest power factor is sought among the dopings of 10¹⁷ to 10²¹ per cm³ that give the coefficient the carriers' own sign, and leave the Fermi level within 0.5 eV of the gap.", "Doping only moves the Fermi level in the static crystal's bands, which is crude at 10²¹ per cm³. Phonon drag and polarons are left out, and whether the crystal can be so doped or so heated isn't calculated.", "The remaining notes are on the crystal's structure and ground state.", "The gap of an oxide of Zn, Cd, In or tetravalent Sn in r²SCAN is often half the real one."], "caution": "Some of these results are doubtful; see the notes after them.", "values": {"net_doping_per_cm3": [1e+18, 1e+19, 1e+20, 1e+21], "seebeck_coefficient_microvolt_per_K": {"300 K": [-305, -130, -36, null], "600 K": [-397, -208, -70, null], "900 K": [-453, -260, -102, null]}, "seebeck_coefficient_with_scattering_by_density_of_states_microvolt_per_K": {"300 K": [-254, -91, -16, null], "600 K": [-343, -158, -35, null], "900 K": [-395, -204, -56, null]}, "seebeck_coefficient_by_axis_microvolt_per_K": {"a": {"300 K": [-306, -130, -36, null], "600 K": [-397, -208, -71, null], "900 K": [-454, -261, -102, null]}, "c": {"300 K": [-305, -130, -36, null], "600 K": [-397, -208, -70, null], "900 K": [-453, -260, -102, null]}}, "conductivity_over_relaxation_time_1e18_per_ohm_m_s": {"300 K": [0.12, 1.1, 9.3, null], "600 K": [0.11, 1.1, 9.2, null], "900 K": [0.1, 1.0, 8.9, null]}, "conductivity_over_relaxation_time_by_axis_1e18_per_ohm_m_s": {"a": {"300 K": [0.12, 1.1, 9.3, null], "600 K": [0.11, 1.1, 9.1, null], "900 K": [0.1, 1.0, 8.9, null]}, "c": {"300 K": [0.12, 1.2, 9.5, null], "600 K": [0.11, 1.1, 9.3, null], "900 K": [0.11, 1.0, 9.1, null]}}, "undoped_seebeck_coefficient_microvolt_per_K": {"900 K": -596}, "undoped_seebeck_coefficient_with_scattering_by_density_of_states_microvolt_per_K": {"900 K": -720}, "undoped_seebeck_coefficient_by_axis_microvolt_per_K": {"a": {"900 K": -585}, "c": {"900 K": -618}}, "undoped_conductivity_over_relaxation_time_1e18_per_ohm_m_s": {"900 K": 0.0025}, "undoped_conductivity_over_relaxation_time_by_axis_1e18_per_ohm_m_s": {"a": {"900 K": 0.0025}, "c": {"900 K": 0.0025}}, "undoped_carriers_of_each_sign_per_cm3": {"900 K": 2.2e+16}, "fermi_level_above_the_conduction_band_bottom_eV": {"300 K": [-0.02, 0.06, 0.3, null], "600 K": [-0.11, 0.03, 0.29, null], "900 K": [-0.21, -0.02, 0.27, null]}, "conductivity_mass_in_electron_masses": {"300 K": [0.24, 0.25, 0.3, null], "600 K": [0.26, 0.26, 0.31, null], "900 K": [0.27, 0.28, 0.32, null]}, "seebeck_mass_in_electron_masses": {"300 K": [0.23, 0.23, 0.26, null], "600 K": [0.24, 0.24, 0.26, null], "900 K": [0.24, 0.25, 0.27, null]}, "highest_power_factor_over_relaxation_time_1e10_W_per_m_K2_s": {"300 K": 1.9, "600 K": 5.3, "900 K": 9.6}, "doping_at_that_power_factor_per_cm3": {"300 K": 9e+18, "600 K": 3e+19, "900 K": 6e+19}, "seebeck_coefficient_at_that_power_factor_microvolt_per_K": {"300 K": -135, "600 K": -133, "900 K": -132}, "gap_of_these_bands_eV": 1.33}, "structure": {"cell": {"a": 4.715, "c": 9.195}, "sites": [["Mg", "2a", 0, 0, 0], ["Cd", "2b", 0, 0, 0.5], ["Zn", "4d", 0, 0.5, 0.25], ["O", "8i", 0.2293, 0.2293, 0.1334]], "relaxed_in": "r²SCAN", "starting_structure": "a calculated one from the Alexandria database"}, "ground_state": {"method": "r²SCAN", "program": "dft", "energy_above_hull_meV_per_atom": 72, "magnetic_order": "none"}, "notes_on_the_results": {"notes": ["The bands have a gap of 1.33 eV, against a gap of 1.33 eV without spin–orbit coupling.", "Within 0.3 eV of their bottom, the conduction bands have minima at Γ (one valley).", "The undoped values hang on the gap, and the coefficient above all on the assumption that electrons and holes have the same relaxation time. At 900 K they hold only for a perfect crystal, since a real one's defects can outnumber so few carriers. At 900 K the coefficient can be tens of μV/K off, since the sums count no state over 18 kT from the Fermi level. At 300 and 600 K the gap is too wide for the sums to give them.", "A null Seebeck coefficient at one doping is where the Fermi level would lie over 0.5 eV beyond the gap, which wasn't calculated."]}, "run_times": {"this_property": ["r²SCAN+SOC single point with band energies, 2 runs (8 atoms, 5×5×5 k-mesh): 8 s (bands at 48 k-points) and 9 s (bands at 65 k-points) on 16 vCPUs (AMD EPYC).", "r²SCAN+SOC single point with band energies (8 atoms, 5×5×5 k-mesh, bands at 17 k-points): 16 s on 4 vCPUs (AMD EPYC).", "BoltzTraP2, band interpolation and Boltzmann transport (8 atoms, 16 bands, 110 irreducible k-points): 10 s on 4 vCPUs (AMD EPYC).", "BoltzTraP2, band interpolation and search for valleys (8 atoms, 16 bands, 110 irreducible k-points): 4 s on 4 vCPUs (AMD EPYC).", "Together these used 6.5 vCPU-minutes."]}}